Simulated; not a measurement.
{"formula": "NiCu3", "space_group": "Pmmn", "property": "optical response and colour of a metal", "method": {"name": "r²SCAN", "program": "dft", "known_error": "In our tests on 21 metals, its reflectance near 633 nm missed the measured one by 4 percentage points in the median, but by 19 to 28 in copper, TiN and AuAl₂, and in an earlier test by 38 in VN."}, "notes": ["The spectrum is that of independent particles, without local fields or spin–orbit coupling. The free electrons' damping isn't calculated, but taken as 0.1 eV. The transitions between bands are smeared by 0.1 eV, and their lifetimes, which would smooth peaks and dips, are left out.", "A reflectance is a flat surface's at normal incidence, and the colour is that of its mirror reflection in daylight. They and ε are means over polarisations. The film is free-standing and has that mean ε, and the sunlight is AM1.5G. The sphere is far smaller than the wavelength, and a value for a range is a mean over photon energy.", "r²SCAN puts the filled d bands of Cu too high, so any transitions from them begin too low, in a true metal by some tenths of an eV.", "The lowest plasmon is taken as the first energy at which ε₁ rises through zero with an ε₂ under 2, or under 5 if that zero is sharp."], "values": {"unscreened_plasma_energy_of_free_electrons_eV": 5.82, "least_unscreened_plasma_energy_over_polarisations_eV": 5.6, "polarisation_of_plasmon_and_onset": "none, as they are those of the mean ε", "lowest_plasmon_eV": null, "interband_onset_eV": null, "reflectance_percent": {"450 nm": 60, "550 nm": 63, "633 nm": 64, "650 nm": 64}, "permittivity_at_633_nm": {"ε1": -9.5, "ε2": 20}, "interband_ε2": {"0.5 eV": 31, "0.75 eV": 33, "1 eV": 33, "1.25 eV": 29, "1.5 eV": 23, "2 eV": 19, "3 eV": 10, "5 eV": 5.8}, "plasmonic_quality_−ε1/ε2_at_633_nm": 0.49, "colour_CIELAB": {"L*": 83, "a*": 0, "b*": 3, "C*": 3}, "sunlight_absorbed_by_an_opaque_piece_percent": 32, "daylight_through_a_10_nm_film_percent": 24, "width_of_hyperbolic_range_eV": 0.0, "absorption_of_a_small_sphere_in_water_um2_per_um3": {"400 to 700 nm": 18, "700 to 1350 nm": 4.6}, "mean_interband_ε2_from_800_to_2500_nm": 30}, "structure": {"origin_choice": 2, "cell": {"a": 4.112, "b": 5.038, "c": 4.305}, "sites": [["Ni", "2a", 0.25, 0.25, 0.1692], ["Cu", "2b", 0.25, 0.75, 0.1672], ["Cu", "4e", 0.25, 0.5006, 0.6697]], "relaxed_in": "r²SCAN", "starting_structure": "a calculated one from the Alexandria database"}, "ground_state": {"method": "r²SCAN", "program": "dft", "energy_above_hull_meV_per_atom": 40, "magnetic_order": "none"}, "notes_on_the_results": {"notes": ["The DFT code found the electrons' ground state again for the spectrum, with its own PAW datasets, at the structure that an earlier build had relaxed. The spectrum's ε₁ includes, at each photon energy, the part from the empty bands above those that are summed, and from the atoms' cores where their datasets allow that.", "The free electrons' plasma energy is 5.82 eV (5.6 along a, 5.9 along b and 5.9 along c). The mean ε₁ first rises through zero at 4.77 eV, but with an ε₂ of 4.3 that is too damped to count as a plasmon. With such a loss a zero counts only if its width is under a fifth of its energy, and this one's width is 1.12 eV. The mean ε has no plasmon up to 24 eV.", "Up to 8 eV, the mean ε₂ of the transitions between bands has a local peak of 9.4 at 5.2 eV. It is already over 1 at 0.3 eV, the lowest energy that is looked at, so no onset is given.", "At 633 nm, depending on the polarisation, it reflects 63% along a, 66% along b and 65% along c, a contrast of 3 points.", "Between 0.5 and 5 eV, a small sphere of it in water absorbs with its most prominent peak at 4.45 eV, where its cross-section for each volume is 86 μm² per μm³ and ε is −2.0 + 4.9i for the polarisation that absorbs most. The sphere's plasmon needs ε₁ near −3.5 and a small ε₂.", "From 4.69 eV to 4.82 eV, ε₁ is negative for one polarisation and positive for another. But to count as hyperbolic it has to be larger in size than ε₂ in both, and no such range is 0.05 eV wide. Within that stretch it comes nearest at 4.75 eV, where ε is 0.56 + 4.0i along a, −0.56 + 4.4i along b and −0.44 + 4.6i along c.", "The remaining notes are on the crystal's structure and ground state.", "Another structure of this formula, one built by analogy with a form of PdCu₃, in space group P4/mmm, lies 15 meV per atom below the crystal."]}, "run_times": {"this_property": ["r²SCAN single point with independent-particle optics (8 atoms, 672 k-points, 38 empty bands, k·p interpolation between 336 of the k-points): 41 s on 16 vCPUs (Intel Xeon)."]}}